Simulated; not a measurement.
{"formula": "GaTiV2O6", "space_group": "R3", "property": "refractive index and optical absorption", "method": {"name": "r²SCAN+U by independent particles, moved to HSE06's gap, without excitons, local fields, phonons or spin–orbit coupling", "program": "dft", "known_error": "We have no test on magnets, and in our tests on 54 other crystals with direct gaps over 1.2 eV, it missed the refractive index measured below the gap by 3% on average."}, "notes": ["HSE06 can hold up moments and open a false gap in a compound that is really a metal, as many with one d electron or a mixed valence are.", "The onsets share the error of HSE06's gap. In our tests on seven magnetic oxides of Ti or V, HSE06's gap was 0.9 to 2.2 eV wider than the measured one.", "The remaining notes are on the crystal's structure and ground state.", "In our tests on oxides, the gap in r²SCAN with a U missed measured ones by 0.5 eV on average, and was about as often too wide as too narrow.", "r²SCAN+U can choose the wrong magnetic order, or give one to a crystal that really has none."], "caution": "Some of these results are doubtful; see the notes after them.", "values": {"refractive_index_at_long_wavelengths": 2.69, "electronic_permittivity": 7.23, "refractive_index_at_589_nm": 2.85, "refractive_index_at_589_nm_by_polarisation": {"across c": 2.96, "along c": 2.75}, "birefringence_at_long_wavelengths": 0.275, "birefringence_at_589_nm": 0.215, "abbe_number": null, "onset_of_direct_absorption_at_1_per_μm_eV": 1.31, "onset_above_band_gap_eV": 0.02, "onset_of_direct_absorption_at_10_per_μm_eV": 1.41, "direct_absorption_at_589_nm_per_μm": 37, "efficiency_of_an_ideal_solar_cell_0.5_μm_thick_by_direct_absorption_percent": 32.6}, "structure": {"cell": {"a": 5.056, "c": 13.846}, "sites": [["Ga", "3a", 0, 0, 0], ["Ti", "3a", 0, 0, 0.4986], ["V", "3a", 0, 0, 0.2951], ["V", "3a", 0, 0, 0.7943], ["O", "9b", 0.0275, 0.6794, 0.5624], ["O", "9b", 0.0431, 0.3583, 0.0597]], "relaxed_in": "r²SCAN+U (U = 1.4 eV on Ti and 1 eV on V)", "starting_structure": "a calculated one from the Alexandria database"}, "ground_state": {"method": "r²SCAN+U", "program": "dft", "energy_above_hull_meV_per_atom": 62, "magnetic_order": "antiferromagnetic"}, "notes_on_the_results": {"notes": ["Every transition is moved up by 0.78 eV, which makes the least direct gap 1.31 eV, as in HSE06. The band gap in HSE06 is 1.29 eV, and without phonons nothing is absorbed between the two.", "The transition across r²SCAN+U's least direct gap is weak: its Kane energy 2|p|²/m is 0.01 eV, as a mean over polarisations (0.00 across c and 0.04 along c). No transition at that point up to 3.0 eV higher has a mean Kane energy of 1 eV.", "Up to 8 eV, the mean ε₂, smoothed by 0.1 eV, has peaks of 5.7 at 1.6 eV, 8.5 at 2.1 eV and 4.0 at 5.6 eV.", "Light of 589 nm lies above the direct gap, so the index there is the real part of a complex one, which we haven't tested and which can change fast with the wavelength. The mean index doesn't rise from 656 nm to 486, where it is 3.14 and 1.49, so it has no Abbe number.", "Sunlight (AM1.5G) offers 36.0 mA/cm² above the band gap of 1.29 eV, of which a film 500 nm thick on a mirror, with no reflection at its front, absorbs 35.5. With only the radiative loss of a perfect absorber with that gap, a film's efficiency would be 32.6%. That is as uncertain as the absorption near the edge.", "The shift exceeds the gap that it corrects, so the strength of the absorption near the edge is uncertain. Where that absorption is strong, the index is uncertain too, even at long wavelengths. In a magnet one shift for all transitions is crude, and those within an ion's own shell, which colour many such crystals, are missing."]}, "run_times": {"this_property": ["HSE06 single point (20 atoms, 32 k-points, spin-polarised): 23 s on 16 vCPUs (AMD EPYC).", "r²SCAN+U single point with independent-particle optics (20 atoms, 256 k-points, 167 bands, k·p interpolation between the k-points, spin-polarised): 64 s on 16 vCPUs (AMD EPYC).", "r²SCAN+U single point with independent-particle optics (20 atoms, 256 k-points, 1 k-point for the optics, 55 empty bands, spin-polarised): 38 s on 16 vCPUs (AMD EPYC).", "Together these used 33 vCPU-minutes."]}}